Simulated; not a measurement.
{"formula": "GaAlN2", "space_group": "Pmc2_1", "property": "point defect", "of": {"defect": "N on Ga's site"}, "method": {"name": "r²SCAN supercell at one k-point, searched from several starting structures in PBEsol, corrected for its size, and set against HSE06's band edges", "program": "VASP 6.6.1, with our DFT code for the band edges and the permittivity, and pydefect 0.10.1 for the correction", "known_error": "This sort of defect wasn't checked systematically, but donors' levels deeper than 0.1 eV were 0.4 eV from measured ones on average, and anion vacancies' 0.6 eV; formation energies were 0.5 eV off for Schottky and Frenkel pairs, nearly all in halides, and a like calculation of neutral oxygen vacancies was 0.8 eV off."}, "notes": ["Charges from +2 to −2 were calculated, in a supercell of 64 atoms whose images lie 9.8 Å apart. There, at one mean-value k-point, away from Γ, VASP relaxed 16 defect structures with PBEsol, and then, with r²SCAN, the best at each charge that the defect held. A relaxation stops, often at its first step in the second functional, once it is predicted to gain under 4 meV more in the first or 8 meV in the second, and that gain is counted. One that runs out of steps may have up to 50 meV left. The size correction (after Kumagai and Oba) uses a static permittivity of 8.6 to 9.7 by axis.", "N₂ is taken as no richer than at 1000 K and 1 bar, and all else is at 0 K.", "The remaining notes are on the crystal's structure and ground state.", "The gap in r²SCAN is typically 20 to 30% too narrow, by our tests."], "caution": "Some of these results are doubtful; see the notes after them.", "values": {"host_band_gap_eV": 4.38, "stable_charges": null, "transition_levels": [{"charges": "+2/+1", "above_valence_band_eV": 0.92, "below_conduction_band_eV": 3.46}, {"charges": "+1/0", "above_valence_band_eV": 2.21, "below_conduction_band_eV": 2.16}, {"charges": "0/-1", "above_valence_band_eV": 2.33, "below_conduction_band_eV": 2.05}, {"charges": "-1/-2", "above_valence_band_eV": null, "below_conduction_band_eV": null}], "formation_energy_with_fermi_level_at_valence_band_top_eV": {"+2": 6.14, "+1": 7.06, "0": 9.28, "-1": 11.6, "-2": 15.29}, "formation_energy_with_fermi_level_in_mid_gap_eV": 9.25, "growth_for_these_energies": {"favours_the_defect": "most", "chemical_potentials_from_elements_at_0_K_eV": {"N": -1.03, "Ga": -0.28}, "in_equilibrium_with": ["N₂ gas at 1000 K and 1 bar", "solid AlN from the Materials Project"]}, "opposite_growth": {"chemical_potentials_from_elements_at_0_K_eV": {"N": -1.31, "Ga": 0.0}, "in_equilibrium_with": ["elemental Ga", "solid AlN from the Materials Project"], "adds_to_formation_energy_eV": 0.55}, "unpaired_electrons": {"+2": 0, "+1": 1, "0": 0, "-1": 1, "-2": 0}, "capture_of_a_carrier": {"charge_before": 0, "captures": "hole", "zero_phonon_line_eV": 2.22, "relaxation_energy_eV": 0.83, "mean_phonon_energy_meV": 54, "huang_rhys_factor": null, "classical_barrier_to_nonradiative_capture_eV": 0.57, "emission_peak_if_radiative_eV": 1.38, "emission_width_at_300_K_eV": 0.57}}, "structure": {"cell": {"a": 3.145, "b": 5.438, "c": 5.093}, "sites": [["Ga", "2a", 0, 0.1683, 0], ["Al", "2b", 0.5, 0.3342, 0.4995], ["N", "2a", 0, 0.1734, 0.385], ["N", "2b", 0.5, 0.3404, 0.8712]], "relaxed_in": "r²SCAN", "starting_structure": "an ordered model of a disordered alloy, made by putting other elements into a structure from the Materials Project or the Crystallography Open Database and relaxing it with the learned potential PET-OMat"}, "ground_state": {"method": "r²SCAN", "program": "our DFT code", "energy_above_hull_meV_per_atom": 3, "magnetic_order": "none"}, "notes_on_the_results": {"notes": ["Aligned by the mean electrostatic potential, HSE06's valence-band top lies 0.62 eV below r²SCAN's, and its conduction-band bottom 0.20 eV above r²SCAN's, whose gap is 3.57 eV with the supercell's settings. Unless it is said below, a deep level stays put while those edges move, so its depth changes by that edge's shift.", "At a charge of +2, it has 4 N at 1.55 to 1.58 Å, where Ga had 4 N at 1.95 Å. At a charge of +1, with one unpaired electron and 76% of the atoms' spin on two N, it has 3 N at 1.49 Å, where Ga had 4 N at 1.95 Å (of which 1 N is now 2.45 Å away), and lies 0.4 Å off the site. At a charge of 0, it has 3 N at 1.55 Å, where Ga had 4 N at 1.95 Å (of which 1 N is now 2.76 Å away), and lies 0.3 Å off the site. At a charge of −1, with one unpaired electron and 66% of the atoms' spin on one N, it has 2 N at 1.47 Å, where Ga had 4 N at 1.95 Å (of which 2 N are now 2.63 to 3.06 Å away), and lies 1.0 Å off the site. At a charge of −2, it has 2 N at 1.58 Å, where Ga had 4 N at 1.95 Å (of which 2 N are now 2.74 to 3.10 Å away), and lies 1.0 Å off the site.", "These energies put the crystal 3 meV per atom above its competing phases of other formulas, which is within the functional's error, so it is taken as level with them, which narrows the chemical potentials' range or fixes them.", "At a charge of 0 the defect can capture a hole from the valence-band top, which frees 2.22 eV. The atoms then move, by 6.2 amu^½ Å in mass-weighted distance, and give 0.83 eV to phonons, so the emission peaks at 1.38 eV. Of that relaxation, 0.24 eV is the correction for the cell's size, mostly for the ions' polarisation beyond it. The motion and its forces are only those within the cell. By the forces that set off that motion, the phonons' mean energy is 54 meV, and so the Huang–Rhys factor is 15. That makes the band 0.50 eV wide at half its height in the cold, and 0.57 eV at 300 K. The two states' parabolas cross 0.57 eV up, which is the classical barrier to capture without light. Any error in HSE06's gap passes into these energies. Stiff modes rule the phonons' mean energy, and far softer ones the atoms' motion, so that Huang–Rhys factor can't be trusted. In our tests in GaN, this method's emission peaks were 0.15 to 0.9 eV too low.", "A separate search, for the crystal's doping limits, found this defect lower, with a formation energy at the valence-band top of 18.85 eV at a charge of −3. So which charges are stable isn't settled, nor is any level or energy that this undercuts.", "These numbers aren't settled, and are only for information. The charges that came out stable are +2, +1, 0, −1 and −2. Counted from the valence-band top, the runs put the level (−1/−2) at 3.68 eV.", "The charge 0 is stable by only 0.06 eV, which is within this method's error, so it may not be stable at all. Only the nearest neighbours are listed, so longer bonds may be left out. HSE06 often makes so wide a gap too narrow, by a few tenths of an eV or, in the widest, by over 2 eV, so levels may lie further from one edge or both than is given, and one just inside the true gap may be missed. The edges' error also passes into the formation energies of charged states, and of those with a shallow or localised carrier."]}, "run_times": {"this_property": ["Our DFT code, r²SCAN single point (8 atoms, 108 k-points): 5 s on 4 vCPUs (AMD EPYC).", "Our DFT code, HSE06 single point (8 atoms, 72 k-points): 9 s on 16 vCPUs (AMD EPYC).", "Our DFT code, r²SCAN single point with band energies (8 atoms, 250 k-points, bands at 4 k-points): 7 s on 4 vCPUs (AMD EPYC).", "Our DFT code, r²SCAN DFPT Γ-point phonons, permittivity and Born charges with their ground state (8 atoms, 108 k-points, further k-points of its own for the field's response): 10 s on 16 vCPUs (AMD EPYC).", "pydefect, finite-size charge corrections, 17 runs: 2 to 4 s each on 4 vCPUs (AMD EPYC), summing to 41 s.", "Its runs, timed or not, include those on the perfect crystal, and any on an element, but not those behind its hull of competing phases."]}}